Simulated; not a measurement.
{"formula": "Hf2VIr3", "space_group": "R-3m", "property": "electric field gradients and quadrupole couplings", "method": {"name": "r²SCAN", "program": "dft", "known_error": "These runs use's own PAW data, which differ from the ground state's."}, "notes": ["The gradients are for atoms at rest. Vzz is the tensor's principal value of largest size. A coupling is the size of eQVzz/h, for the isotope's tabulated quadrupole moment Q (Stone, IAEA, INDC(NDS)-0833, 2021).", "Spin–orbit coupling is left out, which can move the gradients at and beside Hf and Ir. In our tests it moved some heavy elements' by next to nothing, and Bi's in Bi₂Se₃ by over half."], "caution": "Some of these results are doubtful; see the notes after them.", "structure": {"cell": {"a": 5.335, "c": 11.905}, "sites": [["Hf", "6c", 0, 0, 0.3715], ["V", "3a", 0, 0, 0], ["Ir", "9d", 0.5, 0, 0.5]], "relaxed_in": "r²SCAN", "starting_structure": "a calculated one, made by putting other elements into a structure from the Materials Project or the Crystallography Open Database and relaxing it with the learned potential PET-OMat"}, "values": {"sites": {"Hf": {"Vzz_1e21_V_per_m2": 2.93, "asymmetry": 0.0, "isotope": "177Hf", "quadrupole_coupling_size_MHz": 239, "highest_NQR_line_MHz": 51.2}, "V": {"Vzz_1e21_V_per_m2": -3.27, "asymmetry": 0.0, "isotope": "51V", "quadrupole_coupling_size_MHz": 4.11, "highest_NQR_line_MHz": 0.88}, "Ir": {"Vzz_1e21_V_per_m2": -19.8, "asymmetry": 0.42, "Vzz_axis": "at 58° to its shortest bond (to V)", "isotope": "191Ir", "quadrupole_coupling_size_MHz": 391, "highest_NQR_line_MHz": 201}}}, "ground_state": {"method": "r²SCAN", "program": "dft", "energy_above_hull_meV_per_atom": 37, "magnetic_order": "none"}, "notes_on_the_results": {"notes": ["By Löwdin's projections in the DFT code, Ir's d orbitals hold 7.92 electrons, and dxy + dx²−y² − (dxz + dyz)/2 − dz² is +0.08, with z along the axis of Vzz. These counts move charge from anions to cations, so they compare only between sites with like neighbours, and to about 0.03 electron. A positive imbalance makes Vzz more positive, but uneven p orbitals, which aren't counted, often outweigh it.", "The gradient at Ir is less sure than the known error says.", "At Hf and V, a coarser mesh of k-points may change the gradient by up to a quarter, or by 0.04 × 10²¹ V/m² where it is small."]}, "run_times": {"this_property": ["r²SCAN single point with electric field gradients (6 atoms, 16×16×16 k-mesh): 2.8 min on 4 vCPUs (Intel Xeon).", "r²SCAN single point with electric field gradients on a coarser k-mesh as a check (6 atoms, 13×13×13 k-mesh): 51 s on 4 vCPUs (Intel Xeon).", "r²SCAN single point (6 atoms, 10×10×10 k-mesh): 23 s on 4 vCPUs (AMD EPYC).", "Together these used 16 vCPU-minutes."]}}